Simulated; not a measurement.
{"formula": "MgCu5Zn7", "space_group": "Imm2", "property": "electric field gradients and quadrupole couplings", "method": {"name": "r²SCAN", "program": "dft", "known_error": "In our tests on 74 crystals, 83 quadrupole couplings of various elements lay typically 10% from the measured ones, and within 25% four times in five, though small ones can be far off."}, "notes": ["The gradients are for atoms at rest. Vzz is the tensor's principal value of largest size. A coupling is the size of eQVzz/h, for the isotope's tabulated quadrupole moment Q (Stone, IAEA, INDC(NDS)-0833, 2021). A site's number counts its element's sites in the structure's order."], "caution": "Some of these results are doubtful; see the notes after them.", "structure": {"cell": {"a": 4.921, "b": 8.515, "c": 8.464}, "sites": [["Mg", "2a", 0, 0, 0], ["Cu", "2b", 0, 0.5, 0.2862], ["Cu", "8e", 0.2488, 0.25, 0.7598], ["Zn", "2a", 0, 0, 0.351], ["Zn", "2a", 0, 0, 0.6652], ["Zn", "2b", 0, 0.5, 0.7288], ["Zn", "4d", 0, 0.2944, 0.5066], ["Zn", "4d", 0, 0.3455, 0.0139]], "relaxed_in": "r²SCAN", "starting_structure": "a calculated one from the Alexandria database"}, "values": {"sites": {"Mg": {"Vzz_1e21_V_per_m2": -0.11, "asymmetry": 0.05, "isotope": "25Mg", "quadrupole_coupling_size_MHz": 0.549, "highest_NQR_line_MHz": 0.165}, "Cu1": {"Vzz_1e21_V_per_m2": -4.57, "asymmetry": 0.42, "Vzz_axis": "along b", "isotope": "63Cu", "quadrupole_coupling_size_MHz": 24.3, "highest_NQR_line_MHz": 12.5}, "Cu2": {"Vzz_1e21_V_per_m2": -3.96, "asymmetry": 0.17, "Vzz_axis": "at 23° to its shortest bond (to Cu)", "isotope": "63Cu", "quadrupole_coupling_size_MHz": 21.1, "highest_NQR_line_MHz": 10.6}, "Zn1": {"Vzz_1e21_V_per_m2": -3.6, "asymmetry": 0.81, "isotope": "67Zn", "quadrupole_coupling_size_MHz": 10.6, "highest_NQR_line_MHz": 2.89}, "Zn2": {"Vzz_1e21_V_per_m2": 3.3, "asymmetry": 0.9, "isotope": "67Zn", "quadrupole_coupling_size_MHz": 9.72, "highest_NQR_line_MHz": 2.61}, "Zn3": {"Vzz_1e21_V_per_m2": -6.04, "asymmetry": 0.49, "isotope": "67Zn", "quadrupole_coupling_size_MHz": 17.8, "highest_NQR_line_MHz": 5.12}, "Zn4": {"Vzz_1e21_V_per_m2": -6.29, "asymmetry": 0.39, "isotope": "67Zn", "quadrupole_coupling_size_MHz": 18.6, "highest_NQR_line_MHz": 5.41}, "Zn5": {"Vzz_1e21_V_per_m2": -4.31, "asymmetry": 0.15, "isotope": "67Zn", "quadrupole_coupling_size_MHz": 12.7, "highest_NQR_line_MHz": 3.79}}}, "ground_state": {"method": "r²SCAN", "program": "dft", "energy_above_hull_meV_per_atom": 26, "magnetic_order": "none"}, "notes_on_the_results": {"notes": ["By Löwdin's projections, Cu1's d orbitals hold 9.82 electrons, and dxy + dx²−y² − (dxz + dyz)/2 − dz² is +0.02, with z along the axis of Vzz; Cu2's d orbitals hold 9.81 electrons, and dxy + dx²−y² − (dxz + dyz)/2 − dz² is +0.01, with z along the axis of Vzz. These counts move charge from anions to cations, so they compare only between sites with like neighbours, and to about 0.03 electron. A positive imbalance makes Vzz more positive, but uneven p orbitals, which aren't counted, often outweigh it.", "At Mg, Zn1, Zn2, Zn3, Zn4 and Zn5, a coarser mesh of k-points may change the gradient by up to a quarter, or by 0.04 × 10²¹ V/m² where it is small.", "Where the asymmetry is near 1, Vzz's sign and axis say little."]}, "run_times": {"this_property": ["r²SCAN single point with electric field gradients, 2 runs (13 atoms): 22 s (500 k-points) and 51 s (1,215 k-points) on 16 vCPUs (AMD EPYC).", "r²SCAN single point (13 atoms, 500 k-points): 35 s on 16 vCPUs (AMD EPYC).", "Together these used 29 vCPU-minutes."]}}